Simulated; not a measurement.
{"formula": "InGa3N4", "space_group": "P3m1", "property": "point defect", "of": {"defect": "Mg on Ga's site", "site": ["Ga", "1b", "1/3", "2/3", 0.2605]}, "method": {"name": "HSE06 supercell at one k-point, with the atoms held where r²SCAN left them after a search in PBEsol, and corrected for its size", "program": "VASP 6.6.1, with our DFT code for the band gap and the permittivities, and pydefect 0.10.1 for the correction"}, "notes": ["Charges from +1 to −1 were calculated, in a supercell of 72 atoms whose images lie 9.8 Å apart. There, at one mean-value k-point, away from Γ, VASP relaxed twelve defect structures with PBEsol, and then, with r²SCAN, the best at each charge that the defect held. A relaxation stops, often at its first step in the second functional, once it is predicted to gain under 4 meV more in the first or 8 meV in the second, and that gain is counted. One that runs out of steps may have up to 50 meV left. The size correction (after Kumagai and Oba) uses a static permittivity of 10.8 to 11.2 by axis. Of three sites it is on the one that is lowest at a charge of −1, by 0.17 and 0.33 eV in PBEsol. Its other charges were started only there, and on another site its levels may differ.", "Only the nearest neighbours are listed, so longer bonds may be left out.", "A shallow level's depth isn't the hybrid's own, since the model takes its mass and permittivity from the study in r²SCAN."], "caution": "Some of these results are doubtful; see the notes after them.", "values": {"host_band_gap_eV": 1.86, "stable_charges": [0, -1], "transition_levels": [{"charges": "0/-1", "above_valence_band_eV": 0.13, "below_conduction_band_eV": 1.73, "kind": "shallow acceptor"}]}, "structure": {"cell": {"a": 3.267, "c": 10.718}, "sites": [["In", "1a", 0, 0, 0], ["Ga", "1a", 0, 0, 0.4997], ["Ga", "1b", "1/3", "2/3", 0.2605], ["Ga", "1b", "1/3", "2/3", 0.7387], ["N", "1a", 0, 0, 0.2031], ["N", "1a", 0, 0, 0.6814], ["N", "1b", "1/3", "2/3", 0.4422], ["N", "1b", "1/3", "2/3", 0.9181]], "relaxed_in": "r²SCAN", "starting_structure": "a calculated one from the Alexandria database"}, "ground_state": {"method": "r²SCAN", "program": "our DFT code", "energy_above_hull_meV_per_atom": 64, "magnetic_order": "none"}, "notes_on_the_results": {"notes": ["VASP then ran HSE06 on two of the defect's structures and on the perfect cell, with the atoms held. Those are the states that were stable in r²SCAN or might become so, and the hybrid hasn't tested any other charge. The valence-band top is the perfect cell's highest level, moved by r²SCAN's step from its k-point to the true top, and the gap of 1.9 eV is HSE06's by our DFT code.", "As the Fermi level rises through the gap, the defect's charge goes from 0 to −1. (0/−1) is shallow: no deeper state of its hole was found, and a hydrogen-like model with a calculated band mass of 1.1 free-electron masses binds it by roughly 0.13 eV. No positive state was found to be stable in the gap.", "Counting from the valence-band top, the study from r²SCAN's energies, in the same gap, has (0/−1) shallow, about 0.13 eV from the valence-band top by a hydrogen-like model.", "At a charge of −1, it has 4 N at 2.04 to 2.07 Å, where Ga had 4 N at 1.95 to 1.98 Å.", "In HSE06 some of the charge is in a band at a charge of 0, so that state is left out.", "These further numbers aren't settled. A state at a charge of 0 isn't counted, since some of the charge is in a band. If it is counted, then by HSE06's own states, at 0 and −1, (0/−1) lies 0.23 eV above the valence-band top. The energy of so spread a hole depends on the cell. At its one k-point, the perfect crystal's highest filled level lies 0.10 eV below the valence-band top, and the hole gains up to 0.15 eV by exchange with itself.", "The remaining notes are on the crystal's structure and ground state.", "At its size, the gap in r²SCAN is typically 20 to 40% too narrow, by our tests, and can be under half the real one."], "on_the_method": {"known_error": "Only two deep acceptors' levels were checked, which were 0.06 and 0.13 eV deeper than measured."}}, "run_times": {"this_property": ["Our DFT code, r²SCAN single point (8 atoms, 144 k-points): 4 s on 4 vCPUs (AMD EPYC).", "Our DFT code, HSE06 single point (8 atoms, 192 k-points): 21 s on 16 vCPUs (AMD EPYC).", "Our DFT code, r²SCAN single point with band energies (8 atoms, 225 k-points, bands at 4 k-points): 5 s on 4 vCPUs (AMD EPYC).", "Our DFT code, r²SCAN DFPT Γ-point phonons, permittivity and Born charges with their ground state (8 atoms, 225 k-points, 972-point k-mesh for the density and further k-points of its own for the field's response): 68 s on 16 vCPUs (AMD EPYC).", "pydefect, finite-size charge corrections, 14 runs: 2 to 3 s each on 4 vCPUs (AMD EPYC), summing to 41 s.", "Its runs, timed or not, include those on the perfect crystal, and the semilocal search for the defect's structures."]}}